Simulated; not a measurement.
{"formula": "TlBF4", "space_group": "Pnma", "property": "surface energy and band edges", "of": {"face": "(1 0 0)", "termination": "TlF, with BF3 at 1.00 Å beneath it as cut"}, "method": {"name": "r²SCAN on a slab", "program": "dft"}, "notes": ["The cut breaks 24.8 Tl–F (2.91 to 3.13 Å) bonds per nm², for the two new faces together.", "The slab is bare and stoichiometric. A learned potential (PET-OMat) chose its cut and starting positions, from which r²SCAN relaxed it.", "The values leave out spin–orbit coupling.", "The remaining notes are on the crystal's structure and ground state.", "Without spin–orbit coupling, the gap in r²SCAN of a halide of Tl or Pb is typically about 10% too narrow.", "With spin–orbit coupling a gap in r²SCAN is usually too narrow, so it needn't be nearer the real one than the gap without."], "caution": "Some of these results are doubtful; see the notes after them.", "structure": {"cell": {"a": 9.136, "b": 5.56, "c": 7.265}, "sites": [["Tl", "4c", 0.1839, 0.25, 0.1653], ["B", "4c", 0.0655, 0.25, 0.6914], ["F", "4c", 0.1807, 0.25, 0.5641], ["F", "4c", 0.4305, 0.25, 0.8968], ["F", "8d", 0.0778, 0.0444, 0.8044]], "relaxed_in": "r²SCAN", "starting_structure": "a measured one from the Crystallography Open Database", "slab": {"atoms": 48, "thickness_A": 18.3, "surface_cell": {"a": 5.56, "b": 7.26, "gamma": 90.0}}}, "values": {"surface_energy_J_per_m2": null, "ionisation_energy_eV": null, "electron_affinity_eV": null}, "ground_state": {"method": "r²SCAN", "program": "dft", "energy_above_hull_meV_per_atom": 0, "magnetic_order": "none"}, "notes_on_the_results": {"notes": ["More than 3.5 Å below the face, neighbouring atoms move 0.8 Å against each other as the slab relaxes, so it may no longer be a piece of this crystal. So its figures are unreliable, and none is given as a value."], "on_the_method": {"known_error": "None applies, since it gives no value."}}, "run_times": {"this_property": ["The learned potential PET-OMat, first guess at the structure, which DFT may not use (24 atoms): 18 s on 4 vCPUs (AMD EPYC).", "The learned potential PET-OMat, screening and relaxations of candidate slabs, 5 runs: from 2.2 min (at most 128 atoms, 1 face) to 12 min (at most 128 atoms, 12 faces) on 16 vCPUs (AMD EPYC), summing to 29 min.", "r²SCAN relaxation in a fixed cell, 7 runs (cell with vacuum): from 20 s (48 atoms, 6 k-points, 5 steps) to 56 s (48 atoms, 9 k-points, 13 steps) on 16 vCPUs (AMD EPYC), summing to 3.9 min.", "r²SCAN single point, 8 runs (cell with vacuum): from 13 s (48 atoms, 6 k-points) to 30 s (72 atoms, 8 k-points) on 16 vCPUs (AMD EPYC), summing to 2.6 min.", "r²SCAN single point, 5 runs: from 16 s (24 atoms, 36 k-points) to 30 s (48 atoms, 6 k-points, cell with vacuum) on 4 vCPUs (AMD EPYC), summing to 1.9 min.", "r²SCAN single point with band energies, 3 runs (72 atoms, cell with vacuum): from 37 s (12 k-points, bands at 22 k-points) to 57 s (8 k-points, bands at 18 k-points) on 16 vCPUs (AMD EPYC), summing to 2.3 min.", "r²SCAN single point with band energies, 2 runs (24 atoms, bands at 1 k-point): 11 s (18 k-points) and 12 s (24 k-points) on 4 vCPUs (AMD EPYC).", "HSE06 single point with band energies (24 atoms, 18 k-points, bands at 3 k-points): 19 s on 16 vCPUs (AMD EPYC).", "HSE06 single point, 3 runs (48 atoms, 6 k-points, cell with vacuum): 56 to 90 s each on 16 vCPUs (AMD EPYC), summing to 3.4 min.", "Together these used 11 vCPU-hours.", "These runs were for 4 cuts of its faces together."]}}